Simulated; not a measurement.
{"formula": "Ba4NiI3", "space_group": "P2/c", "property": "orbital make-up of the electronic states", "method": {"name": "r²SCAN+rVV10, with Löwdin's projections of the states", "program": "our DFT code", "known_error": "In our tests on 61 crystals, our DFT code and VASP agreed within 0.05 eV on a centre and 1 point on a share nine times in ten, but another choice of orbitals often changes a share by 10 to 60% of itself, and typically moves a centre by 0.1 eV, or by 0.3 for an early metal's d and 0.7 for a metal's p."}, "notes": ["Our DFT code projects the states on free atoms' orbitals, made orthogonal by Löwdin's method, and our own script averages over energy, so counts and shares are approximate.", "A shell's centre is the mean energy of the middle 80% of its filled states, over all its element's atoms, and its marks are the means around their 10% and 90% points. Its count includes its share of the bonds, so a formally empty shell has one too.", "Energies are from the valence-band top, and states are counted down to −12 eV, or −17 for Ba 5p and I 5p. A shell may have gaps between its marks, so its centre is a mean and needn't be a level. Weight in a distant band can pull a mark far out, and the centre too.", "The shares of the highest filled and the lowest empty state are means over any states that are degenerate with them. Those within 0.3 eV can differ, since a flatter band nearby can outweigh that state.", "The rest of the states lies in shells that aren't named, such as most elements' outer s, or in no orbital, as between the atoms. Most metals' empty p shells aren't projected on, so their neighbours' counts and shares take in part of that weight.", "The empty d shell of Ba is projected on for the shares, and not for the counts.", "The d shell of Ba is wide enough to take in part of the neighbours' states, so its weight in the filled states can be too high.", "These states are calculated without spin–orbit coupling, which would split Ba 5p and I 5p.", "The remaining notes are on the crystal's structure and ground state.", "Without a U, the gap in r²SCAN+rVV10 of a compound with moments on an open d shell can be several times too narrow.", "r²SCAN+rVV10 can choose the wrong magnetic order, or give one to a crystal that really has none."], "caution": "The crystal's structure or ground state is in some doubt; see the notes after the results.", "structure": {"cell": {"a": 8.834, "b": 9.949, "c": 8.206, "beta": 109.18}, "sites": [["Ba", "4g", 0.2006, 0.1027, 0.5009], ["Ba", "4g", 0.2221, 0.3347, 0.9664], ["Ni", "2e", 0, 0.874, 0.25], ["I", "2e", 0, 0.3884, 0.25], ["I", "2f", 0.5, 0.1237, 0.25], ["I", "2f", 0.5, 0.6085, 0.25]], "relaxed_in": "r²SCAN+rVV10", "starting_structure": "a calculated one from the Alexandria database"}, "values": {"filled_shells": {"Ba 5p": {"electrons_per_atom": 6.0, "centre_eV": -14.44, "lower_mark_eV": -15.1, "upper_mark_eV": -14.1}, "Ni 3d": {"electrons_per_atom": 9.1, "centre_eV": -1.37, "lower_mark_eV": -1.7, "upper_mark_eV": -1.1}, "I 5p": {"electrons_per_atom": 5.7, "centre_eV": -5.09, "lower_mark_eV": -5.6, "upper_mark_eV": -4.6}}, "shares_within_0.3_eV_of_the_valence_band_top_percent": {"Ba 5d": 67, "Ni 3d": 3, "I 5p": 3, "the rest": 27}, "shares_within_0.3_eV_of_the_conduction_band_bottom_percent": {"Ba 5d": 76, "Ni 3d": 10, "I 5p": 3, "the rest": 12}, "shares_of_the_highest_filled_state_percent": {"Ba 5d": 65, "I 5p": 4, "Ni 3d": 1, "the rest": 30}, "shares_of_the_lowest_empty_state_percent": {"Ba 5d": 70, "Ni 3d": 17, "I 5p": 2, "the rest": 10}}, "ground_state": {"method": "r²SCAN+rVV10", "program": "our DFT code", "energy_above_hull_meV_per_atom": 15, "magnetic_order": "antiferromagnetic"}, "notes_on_the_results": {"notes": ["The highest energy at which Ba 5p holds most of the states is −13.90 eV, and the next band begins 8.05 eV above that.", "The remaining notes are on the crystal's structure and ground state.", "The ground state's band edges weren't searched for again with spin–orbit coupling, so its gap with that may be too wide."]}, "run_times": {"this_property": ["Our DFT code, r²SCAN+rVV10 single point with density of states, 2 runs (32 atoms, 36 k-points, 175-point k-mesh for the density of states, spin-polarised): 28 to 36 min each on 32 vCPUs (Intel Xeon).", "Of these, the runs added for the analysis of the shells (methods run: r²SCAN+rVV10) used 15 vCPU-hours.", "Of these, the runs added for the analysis of the band edges (methods run: r²SCAN+rVV10) used 19 vCPU-hours.", "A calculation may also rest on runs that weren't added for it."]}}